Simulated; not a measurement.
{"formula": "PrSc3S6", "space_group": "P2_1/m", "property": "relaxed structure and formation energy", "method": {"name": "r²SCAN", "program": "our DFT code", "known_error": "On compounds of trivalent lanthanides with 4f in the core in our tests, it missed measured volumes by 1.5% and five formation enthalpies by 0.1 eV per atom on average. Its competing phases and elements may have used any of our builds. Put on one zero, their energies agreed within 0.13 meV per atom in nine of ten, but about one magnetic run in fifty ended in another state."}, "notes": ["A learned potential took the relaxation's first steps, and DFT finished it. No distortion of lower symmetry was looked for, except any that an order of spins or orbitals brings, so the crystal may be unstable against one.", "The hull is built from a list of measured and predicted phases of these elements, in the same method. Most of those were relaxed by a learned potential and then loosely by DFT, which in a few left the potential's cell as it was.", "A label such as Sc1 counts that element's sites, in the structure's order.", "The formation energy is relative to double hcp Pr, hcp Sc (ferromagnetic in r²SCAN, unlike the real metal; the moments lower that metal by about 40 meV per Sc atom) and orthorhombic S₈.", "Our list of phases has no other structure of this formula, so none was compared.", "Pr is calculated as trivalent, with its 4f electrons held in the core, so their moment and levels are left out. Its PAW file is pslibrary's, regenerated with an added f projector that was set by agreement with VASP.", "Holding 4f in the core leaves false steps in formation energy from one lanthanide to the next. The energy above the hull mostly cancels these steps. A frozen 4f shell overstates the lanthanides' contraction. In our r²SCAN tests against measured cells, insulators' volumes were typically 2% too large with Pr or Nd and 1 to 2% too small with Dy to Tm, against 0.5% too large with Y, La or Lu."], "values": {"formation_energy_eV_per_atom": -2.231, "energy_above_hull_meV_per_atom": 26, "band_gap_eV": 0.93, "gap_is_direct": true, "least_direct_gap_eV": 0.93, "density_g_per_cm3": 3.7, "volume_Å3_per_atom": 21.02, "magnetic_order_without_4f_moments": "none", "dimensions_of_bonding": 3, "is_polar": false, "nearest_neighbours_Å": {"Sc–S": 2.51, "Pr–S": 2.89}, "neighbours": {"Pr": "8 S at 2.89 to 2.99 Å", "Sc1 and Sc2": "6 S at 2.51 to 2.66 Å [ScS₆ octahedron, angles 83 to 100°]", "Sc3": "7 S at 2.55 to 2.81 Å", "S1": "2 Sc at 2.76 Å and 3 Pr (2 at 2.89 and 1 at 2.92 Å)", "S2 and S3": "4 Sc at 2.55 to 2.81 Å", "S4": "3 Sc (2 at 2.62 and 1 at 2.73 Å) and 2 Pr at 2.99 Å", "S5": "3 Sc (2 at 2.51 and 1 at 2.62 Å) and 1 Pr at 2.99 Å", "S6": "3 Sc (1 at 2.58 and 2 at 2.64 Å) and 2 Pr at 2.95 Å"}, "shortest_distances_of_other_pairs_Å": {"Pr–Pr": 3.82, "Sc–Sc": 3.82, "Pr–Sc": 3.89}, "lowest_mixture_of_other_formulas": [{"formula": "Sc2S3", "space_group": "Fddd", "share_of_atoms": 0.5, "formation_energy_eV_per_atom": -2.197, "structure_is_from": "the Materials Project"}, {"formula": "PrScS3", "space_group": "Pnma", "share_of_atoms": 0.5, "formation_energy_eV_per_atom": -2.316, "structure_is_from": "the Materials Project"}], "energy_above_that_mixture_meV_per_atom": 26}, "structure": {"cell": {"a": 10.695, "b": 3.821, "c": 10.909, "beta": 109.42}, "sites": [["Pr", "2e", 0.0538, 0.25, 0.2009], ["Sc", "2e", 0.1615, 0.25, 0.5905], ["Sc", "2e", 0.4485, 0.25, 0.3359], ["Sc", "2e", 0.6776, 0.25, 0.9993], ["S", "2e", 0.1267, 0.25, 0.9654], ["S", "2e", 0.3904, 0.25, 0.5551], ["S", "2e", 0.4766, 0.25, 0.112], ["S", "2e", 0.7223, 0.25, 0.7668], ["S", "2e", 0.7957, 0.25, 0.2517], ["S", "2e", 0.919, 0.25, 0.5858]], "relaxed_in": "r²SCAN", "before_relaxation": {"source": "a calculated one from the Alexandria database", "space_group": "P2_1/m", "cell": {"a": 10.7, "b": 3.827, "c": 10.92, "beta": 109.39}, "sites": [["Pr", "2e", 0.0533, 0.25, 0.2005], ["Sc", "2e", 0.1607, 0.25, 0.5901], ["Sc", "2e", 0.4482, 0.25, 0.336], ["Sc", "2e", 0.6777, 0.25, 0.9993], ["S", "2e", 0.1266, 0.25, 0.9654], ["S", "2e", 0.3904, 0.25, 0.5551], ["S", "2e", 0.4772, 0.25, 0.1121], ["S", "2e", 0.7233, 0.25, 0.7673], ["S", "2e", 0.7958, 0.25, 0.2517], ["S", "2e", 0.9184, 0.25, 0.5865]]}}, "notes_on_the_results": {"notes": ["Through its 8 S, Pr shares faces with 2 Pr and 1 Sc, edges with 2 Pr and 6 Sc, and corners with 6 Sc. Through its 6 S, Sc1 shares edges with 3 Pr and 4 Sc, and corners with 2 Pr and 5 Sc (Sc–S–Sc 117 to 130°). Through its 6 S, Sc2 shares edges with 1 Pr and 6 Sc, and corners with 2 Pr and 4 Sc (Sc–S–Sc 117 to 140°). Through its 7 S, Sc3 shares a face with 1 Pr, edges with 2 Pr and 6 Sc, and corners with 2 Pr and 3 Sc.", "The relaxed crystal is itself among the listed phases, one built by analogy with a form of PrLu₃S₆.", "No moments survive from a start with parallel spins.", "The band gap is direct, at Γ.", "At its size, the gap in r²SCAN is typically 20 to 40% too narrow, by our tests, and can be under half the real one."]}, "run_times": {"relaxation_and_ground_state": ["The learned potential PET-OMat, first guess at the structure, which DFT may not use (20 atoms): 9 s on 4 vCPUs (AMD EPYC).", "Our DFT code, r²SCAN single point (20 atoms, 24 k-points, spin-polarised): 12 s on 4 vCPUs (AMD EPYC).", "Our DFT code, r²SCAN single point, 2 runs (20 atoms): 15 s (90 k-points) and 41 s (128 k-points) on 16 vCPUs (Intel Xeon).", "Our DFT code, r²SCAN relaxation (20 atoms, 48 k-points, 6 steps): 13 s on 16 vCPUs (Intel Xeon).", "Our DFT code, r²SCAN single point with band energies, 2 runs (20 atoms, 56 k-points): 7 s (bands at 5 k-points) and 16 s (bands at 114 k-points) on 16 vCPUs (Intel Xeon).", "Together these used 26 vCPU-minutes."]}}